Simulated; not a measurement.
{"formula": "Sc4GeSiC", "space_group": "Cmcm", "property": "relaxed structure and formation energy", "method": {"name": "r²SCAN", "program": "dft", "known_error": "On alloys and other crystals with few anions or none in our tests, it missed measured formation enthalpies by 0.05 eV per atom and volumes by 1.5% on average. Its competing phases and elements may have used any of our builds. Put on one zero, their energies agreed within 0.13 meV per atom in nine of ten, but about one magnetic run in fifty ended in another state."}, "notes": ["A learned potential took the relaxation's first steps, and DFT finished it. No distortion of lower symmetry was looked for, except any that an order of spins or orbitals brings, so the crystal may be unstable against one.", "The hull is built from a list of measured and predicted phases of these elements, in the same method. Most of those were relaxed by a learned potential and then loosely by DFT, which in a few left the potential's cell as it was.", "In our tests the cohesive energies of 22 transition metals missed by 0.4 eV per atom on average, and a compound carries its elements' errors in proportion.", "The states at the Fermi level are averaged over about 0.1 eV.", "A label such as Sc1 counts that element's sites, in the structure's order.", "Our list of phases has no other structure of this formula, so none was compared."], "values": {"formation_energy_eV_per_atom": -0.83, "energy_above_hull_meV_per_atom": 26, "cohesive_energy_eV_per_atom": 5.44, "band_gap_eV": 0.0, "states_at_fermi_level_per_eV_per_atom": 0.08, "unenhanced_sommerfeld_coefficient_mJ_per_K2_per_mol_of_atoms": 0.19, "density_g_per_cm3": 3.68, "volume_Å3_per_atom": 18.87, "magnetic_order": "none", "dimensions_of_bonding": 3, "is_polar": false, "nearest_neighbours_Å": {"Sc–C": 2.16, "Sc–Ge": 2.78, "Sc–Si": 2.79}, "neighbours": {"Sc1": "1 C at 2.32 Å, 3 Si (1 at 2.79 and 2 at 3.08 Å), 2 Ge at 3.08 Å and 4 Sc at 3.17 Å", "Sc2": "1 C at 2.32 Å, 3 Ge (1 at 2.78 and 2 at 3.08 Å), 2 Si at 3.08 Å and 4 Sc at 3.17 Å", "Sc3": "2 C at 2.16 Å (180° apart), 2 Si at 2.92 Å, 2 Ge at 2.93 Å and 8 Sc (4 at 3.06 and 4 at 3.17 Å)", "Ge": "9 Sc (1 at 2.78, 4 at 2.93 and 4 at 3.08 Å)", "Si": "9 Sc (1 at 2.79, 4 at 2.92 and 4 at 3.08 Å)", "C": "6 Sc (4 at 2.16 and 2 at 2.32 Å) [CSc₆ octahedron]"}, "shortest_distances_of_other_pairs_Å": {"Ge–Si": 3.93}, "lowest_mixture_of_other_formulas": [{"formula": "Sc3GeC", "space_group": "Pm-3m", "share_of_atoms": 0.714, "formation_energy_eV_per_atom": -0.851, "structure_is_by_analogy": true}, {"formula": "ScSi", "space_group": "Cmcm", "share_of_atoms": 0.286, "formation_energy_eV_per_atom": -0.87, "structure_is_from": "the Materials Project"}], "energy_above_that_mixture_meV_per_atom": 26}, "structure": {"cell": {"a": 6.112, "b": 14.144, "c": 6.113}, "sites": [["Sc", "4c", 0, 0.0856, 0.25], ["Sc", "4c", 0, 0.4137, 0.25], ["Sc", "8d", 0.25, 0.25, 0], ["Ge", "4c", 0, 0.6105, 0.25], ["Si", "4c", 0, 0.8885, 0.25], ["C", "4c", 0, 0.2498, 0.25]], "relaxed_in": "r²SCAN", "before_relaxation": {"source": "a calculated one from the Alexandria database", "space_group": "Cmcm", "cell": {"a": 6.129, "b": 14.179, "c": 6.126}, "sites": [["Sc", "4c", 0, 0.0853, 0.25], ["Sc", "4c", 0, 0.4134, 0.25], ["Sc", "8d", 0.25, 0.25, 0], ["Ge", "4c", 0, 0.6105, 0.25], ["Si", "4c", 0, 0.8879, 0.25], ["C", "4c", 0, 0.2496, 0.25]]}}, "notes_on_the_results": {"notes": ["The formation energy is relative to hcp Sc (ferromagnetic in r²SCAN, unlike the real metal; the moments lower that metal by about 40 meV per Sc atom), diamond Ge, diamond Si and graphite.", "No lower state came from starting with parallel spins.", "It has no gap, as the valence and conduction bands overlap, by at least 0.34 eV."]}, "run_times": {"relaxation_and_ground_state": ["The learned potential PET-MAD, first guess at the structure, which DFT may not use (14 atoms): 11 s on 4 vCPUs (AMD EPYC).", "r²SCAN single point, 2 runs (14 atoms): 14 s (144 k-points, light settings) and 15 s (36 k-points, spin-polarised) on 4 vCPUs (AMD EPYC).", "r²SCAN single point, 3 runs (14 atoms): from 8 s to 12 s (both of those: 144 k-points, spin-polarised, light settings) on 16 vCPUs (AMD EPYC), summing to 30 s.", "r²SCAN relaxation (14 atoms, 144 k-points, 5 steps): 14 s on 16 vCPUs (AMD EPYC).", "r²SCAN single point with band energies, 4 runs (14 atoms, 200 k-points): from 9 s (bands at 55 k-points) to 27 s (bands at 483 k-points) on 16 vCPUs, summing to 64 s.", "Together these used 31 vCPU-minutes."]}}